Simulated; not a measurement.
{"formula": "ScTaO4", "space_group": "P2_1/c", "property": "large polarons", "method": {"name": "r²SCAN, by Fröhlich's model and Feynman's solution of it, from the band masses, the Born charges and the vibrations at Γ", "program": "dft", "known_error": "In our tests on six simple semiconductors and halides, the electrons' coupling lay within 20% of the value that follows from measurements in five (listed by Devreese, arXiv:cond-mat/0004497) and was half of it in CuCl (whose measured phonon we took from memory), and holes, edges of d or f bands and compounds of Pb, Bi or Po weren't tested."}, "notes": ["Spin–orbit coupling is left out. Where an edge is made of the levels of Ta, other than s levels, it can change that carrier's mass severalfold, and the other values change with the mass.", "Masses are in electron masses, at the polar phonons' energy from each band edge, and α is the Fröhlich coupling. The model leaves out short-range forces, which can trap a carrier whatever its α.", "The remaining notes are on the crystal's structure and ground state.", "In a wide-gap oxide of Ti, V, Nb, Ta, Mo or W, the gap in r²SCAN is typically 0 to 15% below the measured edge of absorption, by our tests."], "caution": "Some of these results are doubtful; see the notes after them.", "values": {"electron_frohlich_coupling": 2.4, "electron_polaron_binding_meV": 193, "electron_polaron_mass_m_e": 1.3, "hole_frohlich_coupling": 4.0, "hole_polaron_binding_meV": 327, "hole_polaron_mass_m_e": 6.1, "mean_longitudinal_polar_phonon_meV": 77}, "structure": {"cell": {"a": 5.706, "b": 4.775, "c": 5.677, "beta": 112.93}, "sites": [["Sc", "2a", 0, 0, 0], ["Ta", "2d", 0.5, 0, 0.5], ["O", "4e", 0.1681, 0.1828, 0.3642], ["O", "4e", 0.3626, 0.707, 0.6682]], "relaxed_in": "r²SCAN", "starting_structure": "a calculated one from the Alexandria database"}, "ground_state": {"method": "r²SCAN", "program": "dft", "energy_above_hull_meV_per_atom": 27, "magnetic_order": "none"}, "notes_on_the_results": {"notes": ["ε∞ is 4.85 and ε₀ is 64.4, and 1/ε∞ − 1/ε₀, as a mean over directions, is 0.190. The longitudinal polar modes that screen most lie between 46 and 97 meV.", "Electrons, at Γ: the conductivity mass is 0.70, and α uses ⟨√m⟩² = 0.88. Summed over the polar modes, α is 2.40, and with a mean phonon of 78 meV the length √(ħ/2mω) is 7.5 Å. The polaron is bound by 193 meV, and its mass is 1.3. With the band's anisotropy, the coupling is taken to add to the polaron's mass as α = 3.05 would in a round band. By direction and band, the masses run from about 0.36 to 4.2 or more, so one mass stands for them only roughly.", "Holes, at Γ: the conductivity mass is 2.4, and α uses ⟨√m⟩² = 2.4. Summed over the polar modes, α is 4.00, and with a mean phonon of 77 meV the length √(ħ/2mω) is 4.6 Å. The polaron is bound by 327 meV, and its mass is 6.1. So heavy a carrier, with so short a length, may really be a small polaron, which this model doesn't describe.", "The remaining notes are on the crystal's structure and ground state.", "The crystal lies 27 meV per atom above another structure of this formula, one from the Materials Project in space group P2/c."]}, "run_times": {"this_property": ["r²SCAN DFPT Γ-point phonons, permittivity and Born charges with their ground state (12 atoms, 64 k-points, further k-points of its own for the field's response): 24 s on 16 vCPUs (AMD EPYC).", "r²SCAN DFPT Γ-point phonons with their ground state (12 atoms, 240 k-points): 42 s on 16 vCPUs (AMD EPYC).", "r²SCAN single point with band energies, 4 runs (12 atoms, 64 k-points): from 8 s (bands at 10 k-points) to 17 s (bands at 105 k-points) on 4 vCPUs (AMD EPYC), summing to 43 s.", "Together these used 20 vCPU-minutes."]}}